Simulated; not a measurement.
{"material": "amorphous SiO₂/largely crystalline HfO₂ with an oxide layer of 50% Dy and 50% Li", "family": "dipole layers between amorphous silica and largely crystalline hafnia", "design": {"dopant": "Li", "codopant": "Dy", "share": 50}, "added_cations_1e14_per_cm2": {"Dy": 3.63, "Li": 3.63}, "method": "Learned potentials made this structure. NEP89 quenched the two films, and PET-MAD relaxed them, and then, with every mass set to 25 u, melted the middle of the stack at 5000 K, held it at 3200 K for 4.5 ps, cooled it to 1400 K in 9 ps and then to 100 K, and relaxed it. r²SCAN in our DFT code at 500 eV (PAW, Γ point, dipole correction) then relaxed it for up to 12 steps, towards 0.12 eV/Å. Atoms tagged 0 stayed where the potentials put them, and those tagged 2 moved as one body. The undoped stacks' and crystalline oxides' values were calculated beforehand in our DFT code, with the same PAW files. A threshold shift is the vacuum step of a blank, which is the same stack with a layer of HfO₂, less this stack's. The learned potential is poor for open 4f shells, so it melted Y in place of Dy, and only the DFT relaxation tells the two apart. There Dy is trivalent, with its 4f electrons held in the core, so their levels are left out of the gap.", "check_against_measurements": "This method missed its check: for six elements, differences between mean shifts were 0.32 V off, where 0.25 was allowed and predicting no change gives 0.44. That supports a large change's direction, and not its size. The other quantities are unchecked. Measured with Dy alone, in other stacks: about −0.25 V from a 1 nm cap, of which an unknown share reached the interface (Van Elshocht et al., Journal of Vacuum Science and Technology B 27, 209, 2009). No measured shift was compared for Li.", "limits": "There is no silicon channel, gate metal or fixed charge, and the layer was put at the interface by hand. The potentials have no explicit long-range electrostatics. PET-MAD's energies favour large dipoles more than r²SCAN's do, so it probably exaggerates differences between layers. The slab's free faces can set its gap. The melt's height is fixed by an assumed volume for each oxide, which the added thickness mostly repeats.", "note": "This is one small glass. Its step scatters from glass to glass by 0.6 to 1.2 V, depending on the layer, so only the mean of many is a prediction. A state's shares are as our DFT code divides it among the atoms, and another division would give other shares.", "caution": "Some of these results are doubtful; see the notes after them.", "zero_of_the_shifts": "The blank only adds HfO₂ to HfO₂, which should shift nothing, yet its vacuum step lies 0.26 ± 0.05 V from that of the stack with no layer, for an unknown cause. So the zero of these shifts is unsure by about that much, and those from the blank were mostly more negative than the measured ones.", "threshold_shift_of_all_cells_V": {"mean": -0.614, "standard_error": 0.071, "cells": 128, "mean_from_the_stack_with_no_layer": -0.349}, "r2SCAN": {"vacuum_step_hafnia_less_silica_eV": -1.288, "slab_gap_eV": 4.496, "highest_filled_state_shares": {"O": 0.95, "Si": 0.0, "Hf": 0.05, "Dy": 0.0, "Li": 0.0}, "lowest_empty_state_shares": {"O": 0.41, "Si": 0.0, "Hf": 0.59, "Dy": 0.01, "Li": 0.0}, "threshold_shift_V": -0.063, "largest_force_left_eV_per_angstrom": 0.071, "dopants": {"Dy": {"effective_coordination_number": 4.98, "oxygen_bond_angstrom": 2.227, "share_of_its_oxygens_on_Si": 0.29, "share_of_its_oxygens_on_Hf": 0.76}, "Li": {"effective_coordination_number": 2.76, "oxygen_bond_angstrom": 1.933, "share_of_its_oxygens_on_Si": 0.55, "share_of_its_oxygens_on_Hf": 0.82}}, "Si_O_Si_bridges": 43, "oxygens_on_one_Si": 10, "O_O_bonds": 0}, "structure_from_the_learned_potentials": {"cell_angstrom": [10.5, 10.5, 28.0], "elements": "O O O O Si O O Si O Si O Si O O O O O Si Si O O Si Si Si O Si O O O Si O O O Si Si O O O Si O Si O O Si O Si O O Si O O O O O Si O O O O O O Si O Si Si O O O Si O O Si O O Hf O O O O O Hf O Hf Hf O O O Hf Hf O Hf Hf O O Hf Hf O O O O O O O O O Hf O O Hf Hf O O O O O O O Hf O O O Hf Hf Hf O Hf Hf O O O Hf O O O Hf O O O Hf O Hf O Hf O Dy O Li Dy Li O O O Li O O Dy O Li Dy O", "tags": "1110101011001110101010100111111101010000011100000000000110011100111100011122121222121121222221111111221212212122121121211121112222122112211121221111111111111111", "positions_angstrom": [[1.058, 9.381, 12.248], [7.69, 8.015, 9.718], [1.614, 2.73, 12.055], [5.884, 2.443, 5.4], [0.317, 2.506, 11.128], [0.564, 1.267, 5.315], [6.509, 4.794, 14.214], [8.22, 1.629, 8.2], [9.09, 5.972, 9.035], [2.93, 6.13, 10.106], [4.979, 0.571, 7.166], [3.121, 4.092, 7.583], [6.651, 2.154, 14.617], [0.543, 9.526, 9.702], [9.121, 9.102, 11.542], [8.508, 2.124, 5.16], [4.558, 3.405, 13.429], [9.2, 8.319, 5.777], [1.597, 8.545, 8.895], [8.0, 7.351, 5.171], [5.459, 0.396, 9.914], [5.835, 0.018, 8.418], [8.113, 7.857, 11.291], [1.862, 1.843, 8.677], [3.276, 1.653, 5.531], [4.341, 8.109, 8.772], [7.959, 2.039, 9.782], [3.194, 4.958, 8.982], [8.847, 6.389, 11.564], [10.454, 9.94, 11.201], [5.353, 2.838, 10.464], [1.679, 7.085, 9.614], [7.012, 6.582, 7.448], [8.913, 5.167, 10.446], [3.934, 6.487, 6.07], [3.118, 9.16, 9.035], [9.583, 1.3, 7.397], [5.411, 6.386, 5.376], [4.66, 1.943, 6.35], [0.157, 7.94, 5.128], [6.974, 6.236, 5.847], [10.155, 1.019, 11.558], [3.15, 1.738, 9.643], [6.968, 3.04, 10.665], [1.915, 0.639, 7.586], [9.534, 1.0, 5.793], [1.792, 3.168, 7.715], [2.84, 7.321, 5.211], [8.152, 7.243, 8.408], [7.395, 0.229, 8.012], [2.162, 9.77, 5.325], [4.149, 7.168, 7.512], [7.429, 4.682, 5.529], [3.195, 5.057, 6.295], [1.643, 8.293, 5.708], [4.115, 0.801, 11.981], [4.292, 7.163, 10.11], [9.048, 9.944, 5.526], [7.467, 2.858, 7.442], [7.412, 4.539, 10.299], [2.708, 5.645, 11.578], [6.2, 3.294, 13.586], [4.41, 3.12, 7.439], [1.981, 0.748, 5.94], [4.445, 1.478, 10.565], [0.582, 2.072, 9.584], [5.666, 8.917, 8.436], [9.446, 8.069, 16.688], [7.337, 3.072, 5.834], [9.196, 7.953, 7.38], [1.437, 8.235, 7.305], [1.226, 9.277, 13.861], [5.643, 9.681, 14.33], [1.483, 5.628, 17.249], [2.148, 0.484, 22.444], [0.396, 6.882, 22.868], [7.424, 3.308, 19.156], [2.152, 9.73, 20.86], [3.955, 8.558, 19.209], [5.649, 9.738, 20.856], [9.147, 0.485, 22.442], [5.649, 7.211, 21.057], [9.042, 7.747, 18.603], [5.648, 0.488, 22.441], [4.126, 1.175, 15.479], [4.084, 5.745, 18.845], [5.648, 1.961, 21.051], [3.922, 2.14, 17.154], [7.399, 8.324, 21.34], [7.399, 4.442, 22.813], [5.648, 5.737, 22.445], [0.4, 3.07, 21.342], [3.9, 4.441, 22.817], [0.078, 10.016, 14.731], [0.629, 7.12, 16.175], [6.32, 0.561, 15.656], [9.454, 5.885, 18.314], [5.88, 1.497, 17.479], [2.126, 8.451, 16.916], [4.901, 3.993, 16.708], [0.398, 4.44, 22.813], [9.149, 7.206, 21.047], [3.428, 0.531, 18.313], [7.402, 6.884, 22.867], [7.195, 8.413, 19.135], [7.399, 3.074, 21.339], [2.148, 7.203, 21.054], [2.207, 3.207, 17.209], [3.897, 8.322, 21.344], [9.259, 3.985, 18.584], [7.399, 9.692, 22.815], [0.397, 9.69, 22.811], [0.538, 3.52, 19.276], [2.148, 1.953, 21.052], [0.662, 0.312, 17.633], [4.666, 6.734, 16.382], [3.896, 6.883, 22.872], [4.577, 5.332, 14.934], [9.15, 1.956, 21.052], [9.788, 3.058, 16.833], [3.936, 3.179, 19.177], [2.365, 4.56, 18.745], [3.898, 3.074, 21.342], [5.303, 7.316, 18.19], [5.554, 9.179, 17.037], [1.982, 9.609, 18.553], [2.148, 5.734, 22.446], [5.648, 4.489, 20.858], [3.898, 1.633, 22.868], [3.9, 9.692, 22.817], [10.206, 1.085, 16.142], [7.397, 1.635, 22.866], [9.146, 9.734, 20.857], [0.363, 8.375, 19.201], [5.677, 4.302, 18.61], [9.149, 4.483, 20.856], [0.398, 1.631, 22.871], [2.625, 4.801, 14.718], [1.042, 4.054, 15.731], [8.308, 0.334, 16.025], [9.148, 5.736, 22.439], [7.119, 2.916, 12.277], [0.399, 8.32, 21.339], [2.151, 4.482, 20.861], [3.962, 8.679, 15.527], [1.005, 2.176, 14.941], [8.906, 9.227, 15.282], [5.486, 10.372, 18.833], [2.347, 6.359, 13.267], [9.9, 3.926, 10.971], [2.716, 9.89, 14.051], [1.291, 7.712, 14.342], [3.093, 3.994, 12.032], [6.818, 8.036, 12.183], [6.71, 5.914, 18.227], [2.916, 1.644, 13.653], [4.218, 7.114, 13.839], [8.456, 5.321, 14.371], [4.933, 8.811, 12.497], [10.254, 5.528, 15.209]]}, "structure_after_r2SCAN": {"cell_angstrom": [10.5, 10.5, 28.0], "elements": "O O O O Si O O Si O Si O Si O O O O O Si Si O O Si Si Si O Si O O O Si O O O Si Si O O O Si O Si O O Si O Si O O Si O O O O O Si O O O O O O Si O Si Si O O O Si O O Si O O Hf O O O O O Hf O Hf Hf O O O Hf Hf O Hf Hf O O Hf Hf O O O O O O O O O Hf O O Hf Hf O O O O O O O Hf O O O Hf Hf Hf O Hf Hf O O O Hf O O O Hf O O O Hf O Hf O Hf O Dy O Li Dy Li O O O Li O O Dy O Li Dy O", "tags": "1110101011001110101010100111111101010000011100000000000110011100111100011122121222121121222221111111221212212122121121211121112222122112211121221111111111111111", "positions_angstrom": [[1.044, 9.394, 12.194], [7.688, 8.022, 9.709], [1.563, 2.709, 12.036], [5.884, 2.443, 5.4], [0.273, 2.491, 11.104], [0.564, 1.267, 5.315], [6.444, 4.759, 14.199], [8.22, 1.629, 8.2], [9.08, 5.966, 9.024], [2.928, 6.123, 10.095], [4.979, 0.571, 7.166], [3.121, 4.092, 7.583], [6.592, 2.119, 14.59], [0.504, 9.509, 9.67], [9.098, 9.085, 11.552], [8.508, 2.124, 5.16], [4.511, 3.356, 13.385], [9.2, 8.319, 5.777], [1.587, 8.54, 8.893], [8.0, 7.351, 5.171], [5.459, 0.396, 9.91], [5.835, 0.018, 8.418], [8.085, 7.85, 11.287], [1.862, 1.843, 8.677], [3.276, 1.653, 5.531], [4.331, 8.11, 8.772], [7.949, 2.044, 9.78], [3.198, 4.954, 8.975], [8.814, 6.381, 11.548], [10.413, 9.931, 11.166], [5.337, 2.831, 10.453], [1.679, 7.082, 9.608], [7.012, 6.582, 7.448], [8.885, 5.162, 10.432], [3.934, 6.487, 6.07], [3.106, 9.159, 9.039], [9.583, 1.3, 7.397], [5.411, 6.386, 5.376], [4.66, 1.943, 6.35], [0.157, 7.94, 5.128], [6.974, 6.236, 5.847], [10.095, 1.007, 11.506], [3.142, 1.734, 9.644], [6.949, 3.041, 10.655], [1.915, 0.639, 7.586], [9.534, 1.0, 5.793], [1.792, 3.168, 7.715], [2.84, 7.321, 5.211], [8.152, 7.243, 8.408], [7.395, 0.229, 8.012], [2.162, 9.77, 5.325], [4.149, 7.168, 7.512], [7.429, 4.682, 5.529], [3.195, 5.057, 6.295], [1.643, 8.293, 5.708], [4.092, 0.768, 11.96], [4.281, 7.161, 10.106], [9.048, 9.944, 5.526], [7.467, 2.858, 7.442], [7.38, 4.544, 10.286], [2.697, 5.622, 11.56], [6.149, 3.262, 13.563], [4.41, 3.12, 7.439], [1.981, 0.748, 5.94], [4.439, 1.466, 10.559], [0.569, 2.066, 9.565], [5.655, 8.919, 8.44], [9.37, 8.015, 16.616], [7.337, 3.072, 5.834], [9.196, 7.953, 7.38], [1.437, 8.235, 7.305], [1.181, 9.238, 13.806], [5.584, 9.646, 14.291], [1.393, 5.587, 17.184], [2.055, 0.408, 22.362], [0.303, 6.806, 22.787], [7.344, 3.234, 19.086], [2.058, 9.654, 20.778], [3.868, 8.49, 19.128], [5.556, 9.662, 20.775], [9.054, 0.409, 22.36], [5.556, 7.135, 20.976], [8.958, 7.681, 18.524], [5.555, 0.412, 22.359], [4.059, 1.122, 15.42], [4.009, 5.677, 18.773], [5.555, 1.885, 20.969], [3.828, 2.073, 17.092], [7.306, 8.248, 21.258], [7.306, 4.366, 22.732], [5.555, 5.661, 22.363], [0.307, 2.994, 21.26], [3.806, 4.365, 22.735], [0.027, 9.976, 14.671], [0.549, 7.07, 16.09], [6.259, 0.518, 15.619], [9.367, 5.819, 18.234], [5.789, 1.47, 17.434], [2.044, 8.405, 16.828], [4.808, 3.94, 16.63], [0.305, 4.364, 22.732], [9.056, 7.13, 20.966], [3.34, 0.454, 18.226], [7.308, 6.808, 22.785], [7.107, 8.336, 19.067], [7.306, 2.998, 21.258], [2.055, 7.127, 20.972], [2.138, 3.173, 17.128], [3.804, 8.246, 21.262], [9.171, 3.922, 18.507], [7.306, 9.616, 22.733], [0.304, 9.614, 22.729], [0.445, 3.454, 19.194], [2.055, 1.877, 20.971], [0.583, 0.268, 17.566], [4.596, 6.689, 16.324], [3.803, 6.807, 22.79], [4.506, 5.288, 14.886], [9.056, 1.88, 20.971], [9.718, 3.016, 16.744], [3.84, 3.115, 19.101], [2.276, 4.509, 18.668], [3.805, 2.998, 21.26], [5.232, 7.24, 18.133], [5.5, 9.131, 16.973], [1.889, 9.539, 18.471], [2.055, 5.658, 22.364], [5.555, 4.413, 20.777], [3.805, 1.557, 22.786], [3.807, 9.615, 22.736], [10.14, 1.04, 16.067], [7.304, 1.559, 22.784], [9.053, 9.658, 20.775], [0.278, 8.307, 19.124], [5.595, 4.218, 18.531], [9.056, 4.407, 20.774], [0.305, 1.555, 22.79], [2.556, 4.769, 14.652], [0.964, 4.007, 15.657], [8.247, 0.288, 15.955], [9.055, 5.66, 22.358], [7.096, 2.916, 12.267], [0.306, 8.243, 21.258], [2.058, 4.406, 20.779], [3.909, 8.638, 15.483], [0.958, 2.128, 14.878], [8.846, 9.187, 15.205], [5.394, 10.306, 18.759], [2.293, 6.33, 13.23], [9.864, 3.914, 10.944], [2.669, 9.847, 14.016], [1.212, 7.666, 14.257], [3.039, 3.966, 12.024], [6.787, 8.011, 12.172], [6.628, 5.826, 18.145], [2.862, 1.594, 13.613], [4.161, 7.098, 13.797], [8.376, 5.284, 14.363], [4.889, 8.774, 12.473], [10.178, 5.482, 15.128]]}, "notes_on_the_results": {"known_limit": "Where our DFT code holds a lanthanide's 4f shell in the core, it uses pslibrary's PAW files with an added f projector. That projector was set by agreement with VASP, so a repeat in VASP isn't wholly independent. "}, "run_times": ["melt and quench of 2 cells with the learned potential PET-MAD, 64 runs (160 atoms): 2,082 to 7,195 s each on 4 vCPUs (AMD EPYC, Intel Xeon).", "r²SCAN relaxation in our DFT code, 128 runs (160 atoms): 103 to 866 s each on 16 vCPUs (AMD EPYC, Intel Xeon).", "HSE06 single point in our DFT code, 4 runs (160 atoms): 633 to 886 s each on 16 vCPUs (AMD EPYC, Intel Xeon)."]}